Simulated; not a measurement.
{"formula": "AlAs", "space_group": "F-43m", "property": "sound speeds, the Debye temperature, and rough estimates of the thermal conductivity", "method": {"name": "Christoffel's equation for sound, starting from the crystal as relaxed in BLYP", "program": "dft", "run_in": "BLYP", "by_quantity": ["Debye temperature, longitudinal speed of sound, transverse speed of sound: BLYP, from the elastic constants"], "in_general": "The elastic constants, from strained cells in the ground state's own method, give the speeds and the Debye temperature. Cahill's model gives the conductivity of a glass, and Slack's formula a rough one for the crystal, with no scattering calculated and the anharmonicity guessed from Poisson's ratio. In our test on 51 measured crystals, with r²SCAN's elastic constants, Slack's was typically off by a factor of 2.6, either way. The ground state's own program gives the stresses. Our own scripts fit the elastic constants to them, and apply the published formulas."}, "structure": {"cell": {"a": 5.796}, "sites": [["Al", "4a", 0, 0, 0], ["As", "4c", 0.25, 0.25, 0.25]], "relaxed_in": "BLYP", "starting_structure": "a measured one from the Crystallography Open Database"}, "values": {"longitudinal_sound_speed_of_a_polycrystal_in_km/s": 5.75, "shear_sound_speed_of_a_polycrystal_in_km/s": 3.45, "Debye_mean_of_the_sound_speeds_in_km/s": 3.79, "highest_sound_speed_in_any_direction_in_km/s": 6.1, "lowest_sound_speed_in_any_direction_in_km/s": 2.91, "acoustic_impedance_of_a_polycrystal_in_MRayl": 20.0, "Debye_temperature_from_the_elastic_constants_in_K": 390, "least_lattice_thermal_conductivity_at_300_K_by_Cahill's_model_in_W/(m_K)": 0.76, "lattice_thermal_conductivity_at_300_K_by_Slack's_formula_in_W/(m_K)": 32.4}, "notes_on_the_results": {"notes": ["Sound, from the elastic constants by the DFT code's BLYP: in a polycrystal 5.75 km/s lengthwise and 3.45 in shear, from a bulk modulus of 59.7 GPa, a shear modulus of 41.4 GPa and a density of 3.48 g/cm³. Its acoustic impedance is 20.0 MRayl.", "The three waves' speeds in km/s are 5.33, 3.87 and 3.87 along a. Over all directions they range from 2.91 to 6.10.", "Debye temperature: 390 K, from a mean speed of 3.79 km/s, which is over the single crystal's directions and weights the slowest waves most.", "Cahill's model gives 0.76 W/(m K) at 300 K for the conductivity that its lattice would have as a glass, which is roughly the least that it could have.", "Slack's formula gives 32 W/(m K) at 300 K, for 2 atoms in the primitive cell and a Grüneisen parameter of 1.36, which is only guessed from Poisson's ratio, 0.22. No scattering of phonons was calculated."]}, "run_times": {"this_calculation": ["BLYP relaxation in a fixed cell for the elastic constants, 2 runs (2 atoms, 7×7×7 k-mesh, 3 steps): 3 s each on 4 vCPUs (Intel Xeon)."]}}